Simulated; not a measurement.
{"formula": "FeCo3", "space_group": "Immm", "property": "magnetic ground state among collinear orders", "method": {"name": "r²SCAN", "program": "dft", "known_error": "On metals of V to Ni other than oxides and halides in our tests, it told rightly whether a magnet has a net moment or is an antiferromagnet in 82 of 96, made strong magnets' net moments 14% too large on average, and gave moments to 13 of 22 that have no magnetic order. Its competing phases and elements may have used any of our builds. Put on one zero, their energies agreed within 0.13 meV per atom in nine of ten, but about one magnetic run in fifty ended in another state."}, "notes": ["The moments are spins alone, and a site's is that within a sphere whose radius is about 0.4 of its atom's shortest bond.", "A label such as Co1 counts that element's sites, in the structure's order.", "Moments that are too large can reverse the polarisation's sign, as they do in iron.", "r²SCAN puts the magnetic metals Cr, Fe and Co too low in energy beside many of their compounds, so one that has been made can seem unstable, most of all where that element is among its competing phases.", "In our tests r²SCAN made most magnetic metals' net moments too large, a few by over half. A weak moment can be several times too large, and even a large one may not be real."], "caution": "Some of these results are doubtful; see the notes after them.", "structure": {"cell": {"a": 2.818, "b": 3.986, "c": 15.923}, "sites": [["Fe", "4i", 0, 0, 0.1258], ["Co", "2b", 0, 0.5, 0.5], ["Co", "2d", 0.5, 0, 0.5], ["Co", "4i", 0, 0, 0.376], ["Co", "4j", 0.5, 0, 0.2492]], "relaxed_in": "r²SCAN", "starting_structure": "a calculated one from the Alexandria database"}, "values": {"magnetic_order": "ferromagnetic", "kind_of_order_is_decided_in_this_method": true, "net_moment_μB_per_formula_unit": 8.6, "magnetisation_T": 2.24, "site_moments_μB": {"Fe": 3.0, "Co1": 1.99, "Co2": 2.1, "Co3": 1.99, "Co4": 2.03}, "spin_polarisation_at_fermi_level_percent": -62, "list_of_orders": [{"order": "parallel spins", "energy_meV_per_magnetic_atom": 0}, {"order": "spins opposed in none of the Co4–Fe pairs at 2.42 Å, all of the Co2–Co3 pairs at 2.43 Å, all of the Co1–Co2 pairs at 2.44 Å and none of the Co4–Co4 pairs at 2.44 Å", "energy_meV_per_magnetic_atom": 155}, {"order": "spins opposed in none of the Co4–Fe pairs at 2.42 Å, none of the Co2–Co3 pairs at 2.43 Å, none of the Co1–Co2 pairs at 2.44 Å and all of the Co4–Co4 pairs at 2.44 Å", "energy_meV_per_magnetic_atom": 165}, {"order": "spins opposed in all of the Co4–Fe pairs at 2.42 Å, none of the Co2–Co3 pairs at 2.43 Å, none of the Co1–Co2 pairs at 2.44 Å and none of the Co4–Co4 pairs at 2.44 Å", "energy_meV_per_magnetic_atom": 207}, {"order": "Co opposed to Fe (spins opposed in all of the Co4–Fe pairs at 2.42 Å, none of the Co2–Co3 pairs at 2.43 Å, none of the Co1–Co2 pairs at 2.44 Å and none of the Co4–Co4 pairs at 2.44 Å)", "energy_meV_per_magnetic_atom": 436}]}, "ground_state": {"method": "r²SCAN", "program": "dft", "energy_above_hull_meV_per_atom": 9}, "notes_on_the_results": {"notes": ["By their coarse meshes of k-points, the list's energies can be several meV off.", "The polarisation is averaged over about 0.1 eV, and is negative since it favours the minority spin.", "This is the lowest state found from 43 collinear starts. The list's distances and energies, per Fe or Co atom, are from rougher runs with fewer k-points, on the structure relaxed from parallel spins. The list leaves out further states, from +208 up."]}}